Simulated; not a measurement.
{"formula": "C5H6N10O", "space_group": "P-1", "property": "band gap", "method": {"name": "HSE06, without phonons or spin–orbit coupling, but for the values that name the coupling", "program": "dft", "known_error": ""}, "notes": ["Coordinates of k are in the reciprocal axes of the conventional cell."], "structure": {"cell": {"a": 6.743, "b": 8.048, "c": 8.45, "alpha": 109.57, "beta": 109.63, "gamma": 92.27}, "sites": [["C", "2i", 0.039, 0.4064, 0.2077], ["C", "2i", 0.0378, 0.8311, 0.3541], ["C", "2i", 0.067, 0.7665, 0.498], ["C", "2i", 0.1616, 0.1583, 0.7723], ["C", "2i", 0.2203, 0.6859, 0.7277], ["H", "2i", 0.2335, 0.4906, 0.1107], ["H", "2i", 0.3385, 0.3687, 0.2411], ["H", "2i", 0.369, 0.2875, 0.7166], ["H", "2i", 0.4772, 0.2411, 0.9059], ["H", "2i", 0.4563, 0.7095, 0.4804], ["H", "2i", 0.4898, 0.087, 0.3616], ["O", "2i", 0.1018, 0.9405, 0.1763], ["N", "2i", 0.0051, 0.666, 0.6794], ["N", "2i", 0.0951, 0.2857, 0.465], ["N", "2i", 0.1192, 0.0897, 0.8808], ["N", "2i", 0.1443, 0.573, 0.9002], ["N", "2i", 0.1948, 0.8921, 0.319], ["N", "2i", 0.2403, 0.4588, 0.2201], ["N", "2i", 0.2628, 0.7519, 0.6114], ["N", "2i", 0.3141, 0.6314, 0.8589], ["N", "2i", 0.3612, 0.2008, 0.7785], ["N", "2i", 0.4667, 0.7801, 0.6089]], "relaxed_in": "r²SCAN+rVV10", "starting_structure": "a measured one from the Crystallography Open Database"}, "values": {"band_gap_eV": 3.24, "gap_type": "indirect, but nearly direct", "valence_top_at": "zone-boundary point k = (0.5, 0, −0.5)", "conduction_bottom_at": "zone-boundary point k = (0.5, 0.5, −0.5)", "least_direct_gap_eV": 3.25, "least_direct_gap_at": "zone-boundary point k = (0.5, 0.5, −0.5)", "band_gap_with_spin_orbit_eV": 3.24}, "ground_state": {"method": "r²SCAN+rVV10", "program": "dft", "energy_above_hull_meV_per_atom": 375, "band_gap_eV": 2.38, "magnetic_order": "none"}, "notes_on_the_results": {"notes": ["Spin–orbit coupling doesn't change the gap in r²SCAN on this structure, and so is taken not to change HSE06's."]}, "run_times": {"this_property": ["HSE06 single point with band energies (44 atoms, 36 k-points, bands at 6 k-points): 23 s on 32 vCPUs (AMD EPYC).", "r²SCAN single point, 2 runs (44 atoms): 7 s (36 k-points) and 14 s (120 k-points) on 16 vCPUs (AMD EPYC).", "r²SCAN single point with band energies, 2 runs (44 atoms, 36 k-points): 12 s (bands at 59 k-points) and 19 s (bands at 126 k-points) on 16 vCPUs (AMD EPYC).", "r²SCAN+SOC single point with band energies (44 atoms, 36 k-points, with a search for the band edges over many further k-points): 17 s on 16 vCPUs (AMD EPYC).", "Together these used 31 vCPU-minutes.", "Of these, the runs added for a study of the band edges with spin–orbit coupling (methods run: r²SCAN, r²SCAN+SOC) used 18 vCPU-minutes.", "A calculation may also rest on runs that weren't added for it."]}}